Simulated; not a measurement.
{"formula": "MgHg2CdS4", "space_group": "I-42m", "property": "lattice thermal conductivity", "of": {"temperature_K": 300}, "method": {"name": "the phonons' Boltzmann equation with three-phonon, four-phonon and isotope scattering, and wave-like tunnelling between branches, on forces from r²SCAN+rVV10", "program": "The DFT code, phono3py 4.13 and FourPhonon 1.3, with our own scripts for the force constants", "known_error": "In our test of r²SCAN near 300 K on 44 crystals that are bonded in three dimensions, it lay typically 13% above single crystals' measured values and 50% above polycrystals', and one in ten was off by a factor of 2."}, "notes": ["Mg and Hg are ordered here on sites with like surroundings, over which a real sample may mix them at random. The conductivity is the ordered model's. Scattering by disorder is left out, so the disordered alloy's may be several times lower, above all where it mixes unlike masses.", "The conductivity is a mean over directions, for the perfect lattice as it is at 0 K, whether or not that survives to this temperature.", "The force constants were fitted to the forces in 140 randomly displaced supercells, with Born charges found by perturbation theory with r²SCAN.", "The strongest bonds set the cubic forces' share, which says little of a loosely held atom.", "The carriers' medians are weighted by the heat that each mode carries, and that of the free path needn't be the product of the other two. These medians follow whichever modes still carry the heat, so more scattering can raise them.", "Branches are counted from the lowest at each wavevector.", "The phonons' mesh has 1,210 wavevectors, and a listed mode's share of the heat is that of all its equivalent wavevectors together. The modes nearest Γ also stand for the longer waves that the mesh misses, so their shares, and those of the lowest frequencies, depend on the mesh. The four-phonon rates are sampled at random, so the lifetime and share of a mode that is scattered mostly that way can be far off.", "Tunnelling between branches is in the conductivity, and is left out of the shares of the heat and of the medians.", "The grains' walls are taken to scatter every phonon. The values by axis within one grain have the bulk crystal's tunnelling.", "Wavevectors q are in the reciprocal axes of the conventional cell.", "The values leave out spin–orbit coupling.", "The remaining notes are on the crystal's structure and ground state.", "Without spin–orbit coupling, a narrow gap in r²SCAN+rVV10 of a compound of Sb, Te, Hg or Tl can be too wide as well as too narrow."], "caution": "Some of these results are doubtful; see the notes after them.", "values": {"conductivity_W_per_m_K": 0.91, "conductivity_by_axis_W_per_m_K": {"a": 1.1, "b": 1.1, "c": 0.57}, "isotopically_pure_conductivity_W_per_m_K": 0.92, "conductivity_in_100_nm_grains_W_per_m_K": 0.78, "conductivity_by_axis_within_one_100_nm_grain_W_per_m_K": {"a": 0.93, "b": 0.93, "c": 0.49}, "frequency_below_which_heat_is_carried_in_100_nm_grains_cm-1": {"50%": 54, "90%": 94}, "percent_of_heat_by_the_lowest_three_branches_in_100_nm_grains": 39, "lattice_thermal_diffusivity_mm2_per_s": 0.59, "isochoric_heat_capacity_MJ_per_m3_K": 1.55, "heat_carriers": {"median_free_path_nm": 6.2, "median_speed_km_per_s": 1.4, "median_lifetime_ps": 4.3, "percent_of_heat_capacity_that_carries_half_the_heat": 2.7}, "frequency_below_which_heat_is_carried_cm-1": {"50%": 36, "90%": 90}, "percent_of_heat_by_frequency_cm-1": {"0 to 20": 28, "20 to 40": 24, "40 to 60": 10, "60 to 80": 21, "80 to 100": 8, "100 to 120": 0, "120 to 140": 0, "140 to 160": 1, "160 to 180": 2, "over 180": 5}, "percent_of_heat_by_branch": {"1": 18, "2": 19, "3": 10, "4": 6, "5": 1, "6": 2, "7 to 24": 44}, "modes_that_carry_the_most_heat": [{"branch": 2, "at": "q = (1/11, 0, 0)", "equivalent_wavevectors": 4, "frequency_cm-1": 9, "speed_km_per_s": 1.8, "lifetime_ps": 95, "percent_of_heat": 4.7}, {"branch": 1, "at": "q = (1/11, 0, 0)", "equivalent_wavevectors": 4, "frequency_cm-1": 7, "speed_km_per_s": 1.4, "lifetime_ps": 110, "percent_of_heat": 3.2}, {"branch": 2, "at": "q = (2/11, 1/11, 1/5)", "equivalent_wavevectors": 16, "frequency_cm-1": 18, "speed_km_per_s": 1.9, "lifetime_ps": 21, "percent_of_heat": 3.1}, {"branch": 1, "at": "q = (1/11, 0, 1/5)", "equivalent_wavevectors": 8, "frequency_cm-1": 9, "speed_km_per_s": 1.1, "lifetime_ps": 62, "percent_of_heat": 2.1}, {"branch": 3, "at": "q = (0, 0, 1/5)", "equivalent_wavevectors": 2, "frequency_cm-1": 20, "speed_km_per_s": 3.4, "lifetime_ps": 18, "percent_of_heat": 1.9}, {"branch": 4, "at": "q = (1/11, 0, 1/5)", "equivalent_wavevectors": 8, "frequency_cm-1": 27, "speed_km_per_s": 2.7, "lifetime_ps": 7.3, "percent_of_heat": 1.5}, {"branch": 2, "at": "q = (1/11, 1/11, 1/5)", "equivalent_wavevectors": 8, "frequency_cm-1": 12, "speed_km_per_s": 1.2, "lifetime_ps": 42, "percent_of_heat": 1.4}, {"branch": 1, "at": "q = (2/11, 1/11, 1/5)", "equivalent_wavevectors": 16, "frequency_cm-1": 17, "speed_km_per_s": 1.5, "lifetime_ps": 13, "percent_of_heat": 1.3}], "heat_capacity_weighted_anharmonic_linewidth_percent_of_frequency": 3.9, "that_linewidth_without_four_phonon_scattering_percent": 2.3, "cubic_forces_at_classical_thermal_displacements_percent_of_harmonic": 26, "four_phonon_percent_of_heat_carrying_phonons_scattering": 39, "tunnelling_percent_of_conductivity": 14}, "structure": {"cell": {"a": 5.839, "c": 11.551}, "sites": [["Mg", "2a", 0, 0, 0], ["Hg", "4d", 0, 0.5, 0.25], ["Cd", "2b", 0, 0, 0.5], ["S", "8i", 0.2431, 0.2431, 0.12]], "relaxed_in": "r²SCAN+rVV10", "starting_structure": "a calculated one from the Alexandria database"}, "ground_state": {"method": "r²SCAN+rVV10", "program": "dft", "energy_above_hull_meV_per_atom": 42, "magnetic_order": "none"}, "notes_on_the_results": {"notes": ["The conductivity would be 85% higher without four-phonon scattering, and unchanged in the relaxation-time approximation. The rise without four-phonon scattering is more than those collisions' share suggests, partly since it rests on modes with little other scattering, which are sampled coarsely.", "Our own correction for the longest sound waves, which phono3py's mesh samples poorly, gives 8% of the conductivity.", "Tunnelling isn't calculated again for the mean values without four-phonon scattering, with one isotope of each element and in grains, but is held at 0.13 W/(m K).", "By the fitted force constants, the lowest optical mode at Γ is 27 cm⁻¹, moving the atoms mostly along c, with 95% of its kinetic energy on Hg; and the lowest mode of the waves that double the cell, at the zone-boundary point q = (0, 0, 1), is 16 cm⁻¹, moving the atoms mostly along c, with 94% of its kinetic energy on Hg. Under 40 cm⁻¹ the fit can be off by tens of cm⁻¹, and can hide a weak instability.", "A separate calculation of its harmonic spectrum, by frozen waves, found no imaginary mode at its own wavevectors."]}, "run_times": {"this_property": ["Drawing of randomly displaced supercells: 1 s on 4 vCPUs (AMD EPYC).", "r²SCAN+rVV10 single point, 116 runs: from 6 s (32 atoms, 2×2×2 k-mesh) to 20 s (40 atoms, 12 k-points) on 16 vCPUs (AMD EPYC), summing to 23 min.", "r²SCAN+rVV10 single point, 28 runs (24 atoms): from 16 s (9 k-points) to 24 s (12 k-points) on 4 vCPUs (AMD EPYC), summing to 9.0 min.", "r²SCAN DFPT permittivity and Born charges with their ground state (8 atoms, 147 k-points, further k-points of its own for the field's response): 43 s on 16 vCPUs (AMD EPYC).", "phono3py and FourPhonon, phonon Boltzmann transport with three-phonon scattering and randomly sampled four-phonon processes, after a fit of force constants to given forces (8 atoms, 1,210 three-phonon q-points): 2.7 min on 16 vCPUs (Intel Xeon).", "Together these used 7.6 vCPU-hours."]}}